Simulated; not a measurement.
{"formula": "Ta2Ni21B6", "space_group": "Fm-3m", "property": "plasma frequency and Fermi velocity", "method": {"name": "r²SCAN", "program": "The DFT code and BoltzTraP2 26.3.1", "known_error": "In our tests on 28 metals, its plasma frequencies missed the measured ones by 13% in the median and were mostly too high, most of all in the magnets Fe and FeSn, at 1.7 and 2.6 times the measured."}, "notes": ["BoltzTraP2 interpolated the bands from 1240 irreducible k-points. The sums over the Fermi surface are at 300 K, without spin–orbit coupling. The plasma frequency is Drude's, unscreened. All electrons are taken to have one mean free path λ, which isn't calculated. Correlations that make electrons heavier are left out."], "values": {"plasma_frequency_eV": 2.65, "rms_fermi_velocity_1e5_m_per_s": 2.03, "resistivity_times_mean_free_path_1e-16_ohm_m2": 15.5}, "structure": {"cell": {"a": 10.424}, "sites": [["Ta", "8c", 0.25, 0.25, 0.25], ["Ni", "4a", 0, 0, 0], ["Ni", "32f", 0.3841, 0.3841, 0.3841], ["Ni", "48h", 0, 0.1703, 0.1703], ["B", "24e", 0.2679, 0, 0]], "relaxed_in": "r²SCAN", "starting_structure": "a calculated one from the Materials Project"}, "ground_state": {"method": "r²SCAN", "program": "dft", "energy_above_hull_meV_per_atom": 0, "magnetic_order": "none"}, "notes_on_the_results": {"notes": ["On their own k-mesh, these sums have 0.64 states per eV and atom at the Fermi level."]}, "run_times": {"this_property": ["r²SCAN single point with band energies, 14 runs (29 atoms, 6×6×6 k-mesh): from 13 s (bands at 20 k-points) to 3.1 min (bands at 320 k-points) on 16 vCPUs (AMD EPYC), summing to 14 min.", "BoltzTraP2, band interpolation and Boltzmann transport, 6 runs (29 atoms): from 6 s (12 bands, 35 irreducible k-points) to 47 s (14 bands, 1,240 irreducible k-points) on 4 vCPUs (AMD EPYC), summing to 91 s.", "Together these used 3.8 vCPU-hours."]}}